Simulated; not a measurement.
{"formula": "HfRh", "space_group": "Pm-3m", "property": "electron–phonon coupling and superconductivity", "method": {"name": "An attempt at harmonic phonons and their coupling to the electrons by linear response in r²SCAN, without spin–orbit coupling", "program": "dft", "known_error": "In our tests, several metals that have been made had an imaginary phonon in PBEsol, and of the 48 that didn't, three had one in r²SCAN."}, "notes": ["The remaining notes are on the crystal's structure and ground state.", "A real form can lie above another if it is made at high pressure or temperature. DFT can also misrank two forms, as r²SCAN puts rutile above anatase, and hcp Co above bcc."], "values": {"electron_phonon_coupling_lambda": null, "superconducting_temperature_K": null}, "structure": {"cell": {"a": 3.254}, "sites": [["Hf", "1a", 0, 0, 0], ["Rh", "1b", 0.5, 0.5, 0.5]], "relaxed_in": "r²SCAN", "starting_structure": "a measured one from the Crystallography Open Database"}, "ground_state": {"method": "r²SCAN", "program": "dft", "energy_above_hull_meV_per_atom": 71, "magnetic_order": "none"}, "notes_on_the_results": {"notes": ["No value is given. In r²SCAN it has an imaginary harmonic phonon, of 2.5i meV at q = (0.13, 0.13, 0) in the reciprocal axes of the cell that is given. The crystal may distort, or be held by its atoms' own motion, or the functional may be wrong. A mode this small can also come from too few k-points. In that phonon, Rh has 60% of the atoms' mean square displacement and Hf 40%. Of the mean square motion between Rh and its nearest neighbours (Hf), 4% is along the bonds and the rest across them. There were 4 runs, in which the phonons' mesh, the k-points and the Fermi surface's mesh stood for supercells of the following widths. At 14, 41 and 120 Å, some phonons came out imaginary between the calculated wavevectors. At 16, 49 and 137 Å, a calculated phonon was imaginary, at 0.6i meV. At 18, 55 and 138 Å, some phonons came out imaginary between the calculated wavevectors. At 23, 45 and 135 Å, a calculated phonon was imaginary, at 2.5i meV.", "The remaining notes are on the crystal's structure and ground state.", "The crystal lies 71 meV per atom above another structure of this formula, one built by analogy with a form of ZrRh, in space group Cmcm."]}, "run_times": {"this_property": ["r²SCAN single point (2 atoms, 256 k-points): 3 s on 4 vCPUs (AMD EPYC).", "r²SCAN relaxation, 2 runs (2 atoms): 6 s (2,916 k-points, 4 steps) and 7 s (6,912 k-points, 3 steps) on 4 vCPUs (AMD EPYC).", "r²SCAN DFPT electron–phonon coupling with its ground state, Boltzmann resistivity and Eliashberg equations, completed despite an imaginary phonon (2 atoms, 1,458 k-points, 54-point q-mesh, 35,152-point fine k- and q-mesh): 5.0 min on 16 vCPUs (Intel Xeon).", "r²SCAN DFPT electron–phonon coupling with its ground state, Boltzmann resistivity and Eliashberg equations, completed despite an imaginary phonon, 2 runs (2 atoms): 2.0 min (3,456 k-points, 128-point q-mesh, 54,000-point fine k- and q-mesh) and 3.4 min (15×15×15 k-mesh, 5×5×5 q-mesh, 42×42×42 fine k- and q-mesh) on 60 vCPUs (AMD EPYC).", "r²SCAN DFPT electron–phonon coupling with its ground state, Boltzmann resistivity and Eliashberg equations, stopped early after an imaginary phonon (2 atoms, 2,048 k-points, 256-point q-mesh): 1.8 min on 60 vCPUs (Intel Xeon).", "Together these used 8.5 vCPU-hours."]}}